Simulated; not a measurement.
{"formula": "Cu2CdSnSe4", "space_group": "I-42m", "property": "point defect", "of": {"defect": "N on Se's site"}, "method": {"name": "HSE06 supercell at one k-point, with the atoms held where r²SCAN left them after a search in PBEsol, and corrected for its size", "program": "VASP 6.6.1, with our DFT code for the band gap and the permittivities, our DFT code for the step to the valence-band top, and pydefect 0.10.1 for the correction", "known_error": "Only two deep acceptors' levels were checked, which were 0.06 and 0.13 eV deeper than measured; those tests had no host whose gap r²SCAN closes. Any check of this hybrid's levels against measurement, here or in the notes, used r²SCAN's step from the supercell's highest filled level to the valence-band top. None was repeated with the hybrid's own step, which is used here. That step is calculated in our DFT code, and is taken to be the same in VASP."}, "notes": ["Charges from +1 to −1 were calculated, in a supercell of 48 atoms whose images lie 10.9 Å apart. There, at one mean-value k-point, away from Γ, VASP relaxed eight defect structures with PBEsol, and then, with r²SCAN, the best at each charge that the defect held. A relaxation stops, often at its first step in the second functional, once it is predicted to gain under 4 meV more in the first or 8 meV in the second, and that gain is counted. One that runs out of steps may have up to 50 meV left. The size correction (after Kumagai and Oba) uses a static permittivity of 17.0 to 19.5 by axis, from our DFT code's perturbation theory with r²SCAN. That functional gives this crystal next to no gap, so the permittivity is a rough one, from a coarse k-mesh that avoids the points of high symmetry.", "Only the nearest neighbours are listed, so longer bonds may be left out.", "The values leave out spin–orbit coupling.", "The remaining notes are on the crystal's structure and ground state.", "r²SCAN puts Cu's and Ag's filled d levels too high, so such a compound's gap is typically 0.6 to 1.1 eV too narrow, and can close."], "caution": "Some of these results are doubtful; see the notes after them.", "structure": {"cell": {"a": 5.853, "c": 11.467}, "sites": [["Cu", "4d", 0, 0.5, 0.25], ["Cd", "2a", 0, 0, 0], ["Sn", "2b", 0, 0, 0.5], ["Se", "8i", 0.2441, 0.2441, 0.3595]], "relaxed_in": "r²SCAN", "starting_structure": "a measured one from the Crystallography Open Database"}, "values": {"host_band_gap_eV": 0.61, "stable_charges": [0, -1], "transition_levels": [{"charges": "0/-1", "above_valence_band_eV": null, "below_conduction_band_eV": null}]}, "ground_state": {"method": "r²SCAN", "program": "our DFT code", "energy_above_hull_meV_per_atom": 7, "magnetic_order": "none"}, "notes_on_the_results": {"notes": ["VASP then ran HSE06 on two of the defect's structures and on the perfect cell, with the atoms held. Those are the states that were stable in r²SCAN or might become so, and the hybrid hasn't tested any other charge. The valence-band top is the perfect cell's highest level, moved by HSE06's own step from its k-point to the true top, and the gap of 0.6 eV is HSE06's by our DFT code. The step from the perfect cell's highest filled level to the valence-band top is 0.18 eV, by two HSE06 runs in our DFT code on r²SCAN's structures: the perfect supercell at its one k-point, and the crystal's own cell on a k-mesh. Having only one k-point shifts that level, usually downwards through the exact exchange, and counting the step from it cancels that error.", "A carrier is widely spread in the hybrid. In so small a cell its exchange with itself and the size correction then make its level too deep, so that isn't settled. In our tests such acceptors came out 0.15 to 0.35 eV deeper than measured.", "As the Fermi level rises through the gap, the defect's charge goes from 0 to −1. (0/−1) isn't settled, and came out 0.11 eV above the valence-band top and 0.50 eV below the conduction-band bottom. No positive state was found to be stable in the gap.", "Counting from the valence-band top, the study from r²SCAN's energies, in the same gap, has (0/−1) shallow, about 0.036 eV from the valence-band top by a hydrogen-like model.", "At a charge of −1, it has 2 Cu at 1.94 Å, 1 Sn at 2.05 Å and 1 Cd at 2.23 Å, where Se had 2 Cu at 2.42 Å, 1 Sn at 2.58 Å and 1 Cd at 2.66 Å. At a charge of 0, with one unpaired electron and 44% of the atoms' spin on two Cu and one N, it has 2 Cu at 1.94 Å, 1 Sn at 2.05 Å and 1 Cd at 2.23 Å, where Se had 2 Cu at 2.42 Å, 1 Sn at 2.58 Å and 1 Cd at 2.66 Å.", "At a charge of 0 a carrier has a wide orbital, which in so small a cell gains up to 0.11 eV too much by exchange with itself, so it may be bound that much less."]}, "run_times": {"this_property": ["Our DFT code, r²SCAN single point (8 atoms, 75 k-points): 9 s on 4 vCPUs (AMD EPYC).", "Our DFT code, HSE06 single point with band energies, 2 runs (8 atoms, 75 k-points): 44 s (bands at 2 k-points) and 60 s (bands at 3 k-points) on 16 vCPUs (AMD EPYC).", "Our DFT code, HSE06 single point (8 atoms, 75 k-points): 31 s on 16 vCPUs (AMD EPYC).", "Our DFT code, r²SCAN single point with band energies (8 atoms, 5×5×5 k-mesh, bands at 4 k-points): 32 s on 4 vCPUs (Intel Xeon).", "Our DFT code, r²SCAN DFPT permittivity and Born charges with their ground state (8 atoms, 75 k-points): 49 min on 4 vCPUs (Intel Xeon).", "Our DFT code, r²SCAN DFPT Γ-point phonons with their ground state (8 atoms, 75 k-points): 12 min on 16 vCPUs (AMD EPYC).", "pydefect, finite-size charge corrections, 8 runs: 2 to 3 s each on 4 vCPUs, summing to 18 s.", "Our DFT code, HSE06 single point of the perfect supercell for the step to the valence-band top (48 atoms, 1 k-point): 39 s on 16 vCPUs (Intel Xeon).", "Our DFT code, HSE06 single point with band edges for the step to the valence-band top (8 atoms, 125 k-points): 50 s on 16 vCPUs (Intel Xeon).", "Its runs, timed or not, include those on the perfect crystal, and the semilocal search for the defect's structures."]}}